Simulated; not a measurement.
{"formula": "TlHgAuTe2", "space_group": "P2/c", "property": "Bader charges", "method": {"name": "r²SCAN+rVV10, with Bader's analysis of the density", "program": "our DFT code", "known_error": "In our tests on over 100 crystals, our DFT code's and VASP's mean charges of an element differed by 0.01 e in the median, and by about 0.3 e at most, in perchlorates, where our DFT code's match a calculation with all the electrons."}, "notes": ["A Bader charge is not an oxidation state: in a salt it's usually smaller, and in an alloy it also counts how the atoms share the space.", "Our own script averages the atoms' charges, and gives any maximum of the density on a bond between two like atoms of a non-metal or metalloid to those atoms.", "Electrons between the atoms, as in an electride, count as an atom's unless the density has a maximum there.", "The values leave out spin–orbit coupling."], "caution": "The crystal's structure or ground state is in some doubt; see the notes after the results.", "values": {"mean_charges_e": {"Tl": 0.49, "Hg": 0.15, "Au": -0.3, "Te": -0.17}, "mean_basin_volumes_Å3": {"Tl": 28.6, "Hg": 28.6, "Au": 29.2, "Te": 35.3}}, "structure": {"cell": {"a": 5.148, "b": 7.565, "c": 8.183, "beta": 99.74}, "sites": [["Tl", "2e", 0, 0.4209, 0.25], ["Hg", "2f", 0.5, 0.0097, 0.25], ["Au", "2b", 0.5, 0.5, 0], ["Te", "4g", 0.2347, 0.2025, 0.9676]], "relaxed_in": "r²SCAN+rVV10", "starting_structure": "a calculated one from the Alexandria database"}, "ground_state": {"method": "r²SCAN+rVV10", "program": "our DFT code", "energy_above_hull_meV_per_atom": 55, "magnetic_order": "none"}, "notes_on_the_results": {"notes": ["The remaining notes are on the crystal's structure and ground state.", "The ground state's bands, in r²SCAN+rVV10, touch or overlap only slightly, and that functional can close a real gap."]}, "run_times": {"this_property": ["Our DFT code, r²SCAN+rVV10 single point with Bader charges (10 atoms, 300 k-points): 41 s on 16 vCPUs (Intel Xeon)."]}}